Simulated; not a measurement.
{"formula": "AlTa4Te8", "space_group": "F-43m", "property": "Bader charges", "method": {"name": "r²SCAN+rVV10, with Bader's analysis of the density", "program": "our DFT code", "known_error": "In our tests on over 100 crystals, our DFT code's and VASP's mean charges of an element differed by 0.01 e in the median, and by about 0.3 e at most, in perchlorates, where our DFT code's match a calculation with all the electrons."}, "notes": ["Sites are numbered by element in the order of the structure's list, and are given only where an element's atoms differ by 0.05 e or more.", "A Bader charge is not an oxidation state: in a salt it's usually smaller, and in an alloy it also counts how the atoms share the space.", "Our own script averages the atoms' charges, and gives any maximum of the density on a bond between two like atoms of a non-metal or metalloid to those atoms.", "Electrons between the atoms, as in an electride, count as an atom's unless the density has a maximum there.", "The values leave out spin–orbit coupling."], "caution": "The crystal's structure or ground state is in some doubt; see the notes after the results.", "values": {"mean_charges_e": {"Al": 1.94, "Ta": 1.2, "Te": -0.84}, "charges_of_unlike_sites_e": {"Te1": -1.0, "Te2": -0.68}, "mean_basin_volumes_Å3": {"Al": 8.9, "Ta": 16.3, "Te": 34.0}}, "structure": {"cell": {"a": 11.148}, "sites": [["Al", "4a", 0, 0, 0], ["Ta", "16e", 0.401, 0.401, 0.401], ["Te", "16e", 0.1362, 0.1362, 0.1362], ["Te", "16e", 0.6378, 0.6378, 0.6378]], "relaxed_in": "r²SCAN+rVV10", "starting_structure": "a calculated one, made by putting other elements into a structure from the Materials Project or the Crystallography Open Database and relaxing it with the learned potential PET-OMat"}, "ground_state": {"method": "r²SCAN+rVV10", "program": "our DFT code", "energy_above_hull_meV_per_atom": 20, "magnetic_order": "ferromagnetic", "kind_of_order_is_decided_in_this_method": false}, "notes_on_the_results": {"notes": ["The remaining notes are on the crystal's structure and ground state.", "The magnetic order is undecided, since the lowest states are too close to rank with confidence. DFT often gives a metal weak moments that the real one lacks, so this one's may not be real.", "The moments vanish in a run with spin–orbit coupling, so the magnetic order that is given may exist only without it."]}, "run_times": {"this_property": ["Our DFT code, r²SCAN+rVV10 single point with Bader charges (13 atoms, 7×7×7 k-mesh, spin-polarised): 33 s on 16 vCPUs (AMD EPYC)."]}}